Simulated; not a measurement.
{"formula": "ZnInGaTeSe3", "space_group": "P1", "property": "relaxed structure and formation energy", "method": {"name": "r²SCAN+rVV10", "program": "dft", "known_error": "On compounds with a large volume per atom in our tests, it missed measured formation enthalpies by 0.06 eV per atom and volumes by 1.7% on average. Its competing phases and elements may have used one too. Put on one zero, their energies agreed within 0.13 meV per atom in nine of ten, but about one magnetic run in fifty ended in another state."}, "notes": ["A learned potential took the relaxation's first steps, and DFT finished it. No distortion of lower symmetry was looked for, except any that an order of spins or orbitals brings, so the crystal may be unstable against one.", "The values with spin–orbit coupling rest on a further run, with no atom moved. All the others leave it out.", "The hull is built from a list of measured and predicted phases of these elements, in the same method. Most of those were relaxed by a learned potential and then loosely by DFT, which in a few left the potential's cell as it was.", "A label such as Se1 counts that element's sites, in the structure's order.", "Our list of phases has no other structure of this formula, so none was compared.", "The gap in r²SCAN+rVV10 is typically 20 to 30% too narrow, by our tests.", "With spin–orbit coupling a gap in r²SCAN+rVV10 is usually too narrow, so it needn't be nearer the real one than the gap without."], "values": {"formation_energy_eV_per_atom": -0.664, "energy_above_hull_meV_per_atom": 19, "cohesive_energy_eV_per_atom": 3.23, "band_gap_eV": 1.55, "gap_is_direct": true, "least_direct_gap_eV": 1.55, "density_g_per_cm3": 5.37, "volume_Å3_per_atom": 27.12, "magnetic_order": "none", "formation_energy_with_spin_orbit_eV_per_atom": -0.661, "band_gap_with_spin_orbit_eV": 1.44, "least_direct_gap_with_spin_orbit_eV": 1.44, "dimensions_of_bonding": 3, "is_polar": true, "nearest_neighbours_Å": {"Ga–Se": 2.42, "Zn–Se": 2.46, "In–Se": 2.6, "Ga–Te": 2.61}, "neighbours": {"Zn": "3 Se (2 at 2.46 and 1 at 2.47 Å) and 1 Te at 2.63 Å [ZnSe₃Te tetrahedron, angles 103 to 116°]", "In": "3 Se (1 at 2.60 and 2 at 2.61 Å) and 1 Te at 2.77 Å [InSe₃Te tetrahedron, angles 107 to 113°]", "Ga": "3 Se (1 at 2.42 and 2 at 2.43 Å) and 1 Te at 2.61 Å [GaSe₃Te tetrahedron, angles 103 to 120°]", "Te": "1 Ga at 2.61 Å, 1 Zn at 2.63 Å and 1 In at 2.77 Å", "Se1, Se2 and Se3": "1 Ga at 2.42 to 2.43 Å, 1 Zn at 2.46 to 2.47 Å and 1 In at 2.60 to 2.61 Å"}, "shortest_distances_of_other_pairs_Å": {"Zn–Ga": 3.96, "In–Ga": 3.99}, "lowest_mixture_of_other_formulas": [{"formula": "ZnGa2Se4", "space_group": "I-4", "share_of_atoms": 0.5, "formation_energy_eV_per_atom": -0.76, "structure_is_from": "the Materials Project"}, {"formula": "ZnIn2Se4", "space_group": "I-4", "share_of_atoms": 0.25, "formation_energy_eV_per_atom": -0.737, "structure_is_from": "the Materials Project"}, {"formula": "ZnIn2Te4", "space_group": "I-4", "share_of_atoms": 0.25, "formation_energy_eV_per_atom": -0.473, "structure_is_from": "the Materials Project"}], "energy_above_that_mixture_meV_per_atom": 19}, "structure": {"cell": {"a": 5.818, "b": 5.825, "c": 6.868, "alpha": 113.88, "beta": 113.8, "gamma": 91.31}, "sites": [["Zn", "1a", 0, 0, 0], ["In", "1a", 0.4862, 0.5177, 0.0031], ["Ga", "1a", 0.2585, 0.7765, 0.5142], ["Te", "1a", 0.8811, 0.3746, 0.2923], ["Se", "1a", 0.0983, 0.1192, 0.7326], ["Se", "1a", 0.3786, 0.9176, 0.2747], ["Se", "1a", 0.6223, 0.636, 0.7316]], "relaxed_in": "r²SCAN+rVV10", "before_relaxation": {"source": "a calculated one from the Open Quantum Materials Database", "space_group": "P1", "cell": {"a": 5.9, "b": 5.911, "c": 6.97, "alpha": 113.97, "beta": 113.81, "gamma": 91.25}, "sites": [["Zn", "1a", 0, 0, 0], ["In", "1a", 0.4856, 0.5175, 0.0022], ["Ga", "1a", 0.2579, 0.7756, 0.5137], ["Te", "1a", 0.8786, 0.3729, 0.2944], ["Se", "1a", 0.0927, 0.1206, 0.7293], ["Se", "1a", 0.3828, 0.9221, 0.2778], ["Se", "1a", 0.6239, 0.6306, 0.7284]]}}, "notes_on_the_results": {"notes": ["Through its 1 Te and 3 Se, Zn shares corners with 4 In and 4 Ga. Through its 1 Te and 3 Se, In shares corners with 4 Zn and 4 Ga. Through its 1 Te and 3 Se, Ga shares corners with 4 Zn and 4 In.", "The formation energy is relative to hcp Zn, fcc In, α-Ga, trigonal Te and trigonal Se.", "No moments survive from a start with parallel spins.", "The band gap is direct, at Γ."]}, "run_times": {"relaxation_and_ground_state": ["The learned potential PET-MAD, first guess at the structure, which DFT may not use (7 atoms): 12 s on 4 vCPUs (AMD EPYC).", "r²SCAN+rVV10 single point, 2 runs (7 atoms): 12 s (36 k-points) and 29 s (4×4×4 k-mesh, spin-polarised) on 4 vCPUs (AMD EPYC).", "r²SCAN+rVV10 single point (7 atoms, 240 k-points): 17 s on 16 vCPUs (AMD EPYC).", "r²SCAN+rVV10 relaxation (7 atoms, 4×4×4 k-mesh, 6 steps): 14 s on 16 vCPUs (AMD EPYC).", "r²SCAN+rVV10 single point with band energies (7 atoms, 4×4×4 k-mesh, bands at 196 k-points): 11 s on 16 vCPUs (AMD EPYC).", "r²SCAN+rVV10 single point with band energies (7 atoms, 4×4×4 k-mesh, bands at 7 k-points): 16 s on 4 vCPUs (AMD EPYC).", "r²SCAN+rVV10+SOC single point with band energies, 2 runs (7 atoms, 36 k-points): 16 s (bands at 12 k-points) and 18 s (with a search for the band edges over many further k-points) on 16 vCPUs (AMD EPYC).", "Together these used 25 vCPU-minutes."]}}